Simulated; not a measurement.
{"formula": "Li2UO4", "space_group": "Pnma", "property": "Seebeck coefficient against doping and temperature", "of": {"carriers": "holes"}, "method": {"name": "Boltzmann equation at a constant relaxation time, on HSE06's bands with spin–orbit coupling, as our own script fitted them to its levels and r²SCAN's", "program": "The DFT code and BoltzTraP2 26.3.1", "known_error": "In our only tests with gaps over 1 eV in r²SCAN, on three oxides and TiCoSb, whose gaps reach 2.2 eV, it fell short of all 14 measured coefficients, typically by a third."}, "notes": ["BoltzTraP2 interpolated the bands from 68 k-points that symmetry leaves distinct, and misses further points near the edges by about 1 meV.", "Each mass is that of one parabolic band with as many holes and the same conductivity or Seebeck coefficient.", "While one sign of carrier conducts, the coefficient depends on how the relaxation time changes with energy, and not on its length. The second set of values has scattering in proportion to the density of states, which in doped crystals missed measurements by more, nearly always falling short, and sometimes had the wrong sign.", "Doping only moves the Fermi level in the static crystal's bands, which is crude at 10²¹ per cm³. Phonon drag and polarons are left out, and whether the crystal can be so doped or so heated isn't calculated.", "The remaining notes are on the crystal's structure and ground state.", "Where empty 5f levels set the gap, that in r²SCAN can be far narrower than a hybrid functional's, and we haven't tested it against measurement.", "With spin–orbit coupling a gap in r²SCAN is usually too narrow, so it needn't be nearer the real one than the gap without."], "caution": "Some of these results are doubtful; see the notes after them.", "structure": {"cell": {"a": 10.513, "b": 6.061, "c": 5.11}, "sites": [["Li", "4a", 0, 0, 0], ["Li", "4c", 0.0746, 0.25, 0.4566], ["U", "4c", 0.262, 0.25, 0.0114], ["O", "4c", 0.1033, 0.25, 0.8212], ["O", "4c", 0.413, 0.25, 0.2201], ["O", "8d", 0.1636, 0.0142, 0.2653]], "relaxed_in": "r²SCAN", "starting_structure": "a measured one from the Crystallography Open Database"}, "values": {"net_doping_per_cm3": [1e+18, 1e+19, 1e+20, 1e+21], "seebeck_coefficient_microvolt_per_K": {"300 K": [738, 540, 341, 145], "600 K": [794, 595, 397, 199], "900 K": [823, 625, 427, 228]}, "seebeck_coefficient_with_scattering_by_density_of_states_microvolt_per_K": {"300 K": [720, 521, 323, 124], "600 K": [777, 578, 380, 183], "900 K": [813, 615, 417, 220]}, "seebeck_coefficient_by_axis_microvolt_per_K": {"a": {"300 K": [789, 591, 397, 229], "600 K": [872, 674, 475, 275], "900 K": [892, 694, 495, 294]}, "b": {"300 K": [738, 540, 342, 146], "600 K": [795, 596, 398, 200], "900 K": [822, 624, 425, 226]}, "c": {"300 K": [736, 537, 339, 140], "600 K": [786, 587, 389, 190], "900 K": [819, 621, 423, 225]}}, "conductivity_over_relaxation_time_1e18_per_ohm_m_s": {"300 K": [0.0053, 0.053, 0.53, 5.0], "600 K": [0.0041, 0.041, 0.41, 3.9], "900 K": [0.0033, 0.033, 0.32, 3.1]}, "conductivity_over_relaxation_time_by_axis_1e18_per_ohm_m_s": {"a": {"300 K": [0.00021, 0.0021, 0.021, 0.23], "600 K": [0.0003, 0.003, 0.03, 0.32], "900 K": [0.00033, 0.0033, 0.033, 0.34]}, "b": {"300 K": [0.01, 0.1, 1.0, 9.6], "600 K": [0.008, 0.08, 0.79, 7.4], "900 K": [0.0063, 0.063, 0.62, 5.9]}, "c": {"300 K": [0.0056, 0.056, 0.55, 5.3], "600 K": [0.0042, 0.042, 0.41, 3.8], "900 K": [0.0032, 0.032, 0.32, 3.0]}}, "fermi_level_below_the_valence_band_top_eV": {"300 K": [-0.17, -0.11, -0.05, 0.03], "600 K": [-0.38, -0.26, -0.14, -0.01], "900 K": [-0.61, -0.44, -0.26, -0.07]}, "conductivity_mass_in_electron_masses": {"300 K": [5.3, 5.3, 5.4, 5.6], "600 K": [6.8, 6.8, 6.8, 7.3], "900 K": [8.6, 8.6, 8.7, 9.2]}, "seebeck_mass_in_electron_masses": {"300 K": [6.7, 6.6, 6.6, 5.8], "600 K": [5.1, 5.1, 5.1, 4.7], "900 K": [4.3, 4.3, 4.3, 4.1]}, "highest_power_factor_over_relaxation_time_1e10_W_per_m_K2_s": {"300 K": 11, "600 K": 15, "900 K": 16}, "doping_at_that_power_factor_per_cm3": {"300 K": 7e+20, "600 K": 1e+21, "900 K": 1e+21}, "seebeck_coefficient_at_that_power_factor_microvolt_per_K": {"300 K": 174, "600 K": 199, "900 K": 228}, "gap_of_these_bands_eV": 3.55}, "ground_state": {"method": "r²SCAN", "program": "dft", "energy_above_hull_meV_per_atom": 0, "magnetic_order": "none"}, "notes_on_the_results": {"notes": ["The holes are so heavy that they may hop rather than move in bands, which the calculation assumes.", "The bands are r²SCAN's, corrected by a fit to HSE06's own levels at 50 k-points. Near the edges the fit misses a point that is left out of it by about 9 meV, on average.", "The bands have a gap of 3.55 eV, against a gap of 1.95 eV in r²SCAN with spin–orbit coupling. HSE06 places f bands only roughly, so these results would be unreliable if the narrow f bands of U lay near a band edge, which this calculation doesn't tell.", "Within 0.3 eV of their top, the valence bands have maxima at the zone-boundary point k = (0.5, 0.5, 0.5) (one valley, shared by 2 bands), at Γ (one valley, shared by 2 bands, 0.11 eV lower), at the zone-boundary point k = (0.5, 0.5, 0) (one valley, 0.22 eV lower) and at the zone-boundary point k = (0.5, 0.5, 0) (one valley, 0.26 eV lower). Here k is in the reciprocal axes of the conventional cell. Near the conduction band's bottom the fit misses one of HSE06's own levels by 26 meV. Valleys with a barrier of under 15 meV between them count as one.", "The values without an axis are for grains of all orientations side by side. It can conduct under 5% as well along a as it does at best, so the coefficient there is of little use.", "The highest power factor is sought among the dopings of 10¹⁷ to 10²¹ per cm³ that give the coefficient the carriers' own sign, and leave the Fermi level within 0.5 eV of the gap. At 600 and 900 K it is still rising at one of those limits."]}, "run_times": {"this_property": ["r²SCAN+SOC single point with band energies, 4 runs (28 atoms, 36 k-points): from 12 s (bands at 4 k-points) to 53 s (bands at 54 k-points) on 16 vCPUs (AMD EPYC), summing to 1.9 min.", "Gaussian-process model of a hybrid's correction to the bands, 4 runs: 1 to 3 s each on 4 vCPUs (AMD EPYC), summing to 8 s.", "HSE06+SOC single point with band energies, 6 runs (28 atoms, 18 k-points, light settings): from 6.8 min (bands at 6 k-points) to 17 min (bands at 9 k-points) on 32 vCPUs (AMD EPYC), summing to 60 min.", "BoltzTraP2, band interpolation and Boltzmann transport (28 atoms, 24 bands, 68 irreducible k-points): 6 s on 4 vCPUs (AMD EPYC).", "BoltzTraP2, band interpolation and search for valleys (28 atoms, 24 bands, 68 irreducible k-points): 2 s on 4 vCPUs (AMD EPYC).", "Together these used 32 vCPU-hours."]}}